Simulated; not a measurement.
{"formula": "RbPaOBr4", "space_group": "C2/m", "property": "refractive index and optical absorption", "method": {"name": "r²SCAN+rVV10 by independent particles, moved to HSE06's gap, without excitons, local fields, phonons or spin–orbit coupling", "program": "dft", "known_error": "In our tests on 54 crystals with direct gaps over 1.2 eV, it missed the refractive index measured below the gap by 3% on average, while Abbe numbers were about a quarter too high, and absorption near the edge was often only half the measured."}, "notes": ["Local fields would lower the index and the absorption most for light polarised perpendicular to its layers. In our tests on four layered semiconductors, that index less the one within the layers was 0.2 to 0.6 too high, so a large birefringence may be half the real one, and a small one many times too small or of the wrong sign. If p, d or f levels of Pa form a band edge, spin–orbit coupling mixes them, which can brighten a weak or forbidden transition, though not one that parity forbids, and can shrink the spread between polarisations. r²SCAN+rVV10 misplaces the f levels of Pa, so the transitions from or to them are unreliable.", "The onsets share the error of HSE06's gap. In our three tests on gaps that end in an empty f level, HSE06 without spin–orbit coupling lay 0 to 1.1 eV above the measured optical gap.", "The remaining notes are on the crystal's structure and ground state.", "Few compounds of Pa have been made, so a missing competing phase is likelier than usual.", "Where empty 5f levels set the gap, that in r²SCAN+rVV10 can be far narrower than a hybrid functional's, and we haven't tested it against measurement.", "With spin–orbit coupling a gap in r²SCAN+rVV10 is usually too narrow, so it needn't be nearer the real one than the gap without."], "caution": "Some of these results are doubtful; see the notes after them.", "structure": {"cell": {"a": 13.424, "b": 4.164, "c": 8.195, "beta": 108.15}, "sites": [["Rb", "2a", 0, 0, 0], ["Pa", "2d", 0, 0.5, 0.5], ["O", "2c", 0, 0, 0.5], ["Br", "4i", 0.3496, 0, 0.1801], ["Br", "4i", 0.3533, 0, 0.672]], "relaxed_in": "r²SCAN+rVV10", "starting_structure": "a guess, made by putting other elements into another crystal's structure, and relaxing or resizing it with learned potentials"}, "values": {"refractive_index_at_long_wavelengths": 1.88, "electronic_permittivity": 3.53, "refractive_index_at_589_nm": 1.93, "refractive_index_at_589_nm_by_polarisation": {"along b": 1.84, "nearly perpendicular to the bc plane": 1.95, "at 5° from c": 1.99}, "birefringence_at_long_wavelengths": 0.127, "birefringence_at_589_nm": 0.154, "abbe_number": 22, "onset_of_direct_absorption_at_1_per_μm_eV": 4.11, "onset_above_band_gap_eV": 0.36, "onset_of_direct_absorption_at_10_per_μm_eV": 4.23, "direct_absorption_at_589_nm_per_μm": 0, "efficiency_of_an_ideal_solar_cell_0.5_μm_thick_by_direct_absorption_percent": 0.0}, "ground_state": {"method": "r²SCAN+rVV10", "program": "dft", "energy_above_hull_meV_per_atom": 0, "magnetic_order": "none"}, "notes_on_the_results": {"notes": ["Every transition is moved up by 1.28 eV, which makes the least direct gap 3.88 eV, as in HSE06. The band gap in HSE06 is 3.76 eV, and without phonons nothing is absorbed between the two.", "The transition across r²SCAN+rVV10's least direct gap, at Γ, is forbidden or nearly so: its Kane energy 2|p|²/m is under 0.01 eV. The first transition at that point whose mean Kane energy is 1 eV or more lies 2.76 eV higher.", "Some polarisation reaches 1 per μm at 3.99 eV, and at 4.23 eV all of them do, a spread of 0.24 eV. The first polarisation lies nearly perpendicular to the bc plane and the last along b, 90° apart.", "Up to 11 eV, the mean ε₂, smoothed by 0.1 eV, has 5 peaks, of which the lowest in energy and the most prominent are 2.7 at 4.6 eV, 3.2 at 6.7 eV, 3.0 at 7.8 eV and 5.3 at 9.7 eV.", "Spin–orbit coupling, which is left out, narrows the least direct gap by 0.21 eV, and may move the onsets by as much."]}, "run_times": {"this_property": ["HSE06 single point with band energies (7 atoms, 60 k-points, bands at 6 k-points): 86 s on 16 vCPUs (Intel Xeon).", "r²SCAN+rVV10 single point with independent-particle optics (7 atoms, 100 k-points, 79 bands, k·p interpolation between the k-points): 76 s on 4 vCPUs (Intel Xeon).", "r²SCAN+rVV10 single point with independent-particle optics (7 atoms, 100 k-points, 1 k-point for the optics, 29 empty bands): 45 s on 4 vCPUs (Intel Xeon).", "Together these used 31 vCPU-minutes."]}}